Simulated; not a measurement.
{"formula": "SrCa3Hf4O12", "space_group": "Pm", "property": "Seebeck coefficient against doping and temperature", "of": {"carriers": "holes"}, "method": {"name": "Boltzmann equation at a constant relaxation time, on r²SCAN's bands with spin–orbit coupling", "program": "The DFT code and BoltzTraP2 26.3.1", "known_error": "In our only tests with gaps over 1 eV in r²SCAN, on three oxides and TiCoSb, whose gaps reach 2.2 eV, it fell short of all 14 measured coefficients, typically by a third. Our checks add no k-points between the lines that a note describes, so a value can occasionally be off by several times what they show, above all where many bands cross near an edge, as in a supercell."}, "notes": ["Each mass is that of one parabolic band with as many holes and the same conductivity or Seebeck coefficient.", "The values without an axis are for grains of all orientations side by side. In so low a symmetry the axes are the conductivity's principal ones, which are found anew at each doping and temperature.", "While one sign of carrier conducts, the coefficient depends on how the relaxation time changes with energy, and not on its length. The second set of values has scattering in proportion to the density of states, which in doped crystals missed measurements by more, nearly always falling short, and sometimes had the wrong sign.", "Doping only moves the Fermi level in the static crystal's bands, which is crude at 10²¹ per cm³. Phonon drag and polarons are left out, and whether the crystal can be so doped or so heated isn't calculated.", "The remaining notes are on the crystal's structure and ground state.", "The gap in r²SCAN is typically 20 to 30% too narrow, by our tests."], "caution": "Some of these results are doubtful; see the notes after them.", "values": {"net_doping_per_cm3": [1e+18, 1e+19, 1e+20, 1e+21], "seebeck_coefficient_microvolt_per_K": {"300 K": [652, 455, 271, 128], "600 K": [795, 597, 400, 217], "900 K": [866, 667, 469, 277]}, "seebeck_coefficient_with_scattering_by_density_of_states_microvolt_per_K": {"300 K": [514, 318, 137, 17], "600 K": [669, 471, 275, 100], "900 K": [753, 555, 358, 170]}, "seebeck_coefficient_by_axis_microvolt_per_K": {"best conducting": {"300 K": [637, 440, 256, 116], "600 K": [781, 583, 387, 205], "900 K": [852, 654, 456, 265]}, "second": {"300 K": [668, 472, 287, 133], "600 K": [803, 605, 408, 222], "900 K": [874, 675, 478, 285]}, "third": {"300 K": [667, 470, 286, 142], "600 K": [810, 611, 415, 230], "900 K": [877, 678, 481, 288]}}, "conductivity_over_relaxation_time_1e18_per_ohm_m_s": {"300 K": [0.012, 0.12, 1.1, 7.5], "600 K": [0.0057, 0.057, 0.56, 4.9], "900 K": [0.0039, 0.039, 0.39, 3.6]}, "conductivity_over_relaxation_time_by_axis_1e18_per_ohm_m_s": {"best conducting": {"300 K": [0.018, 0.17, 1.6, 10], "600 K": [0.0077, 0.077, 0.75, 6.3], "900 K": [0.0049, 0.049, 0.49, 4.5]}, "second": {"300 K": [0.0099, 0.099, 0.94, 7.3], "600 K": [0.0054, 0.054, 0.53, 4.7], "900 K": [0.0038, 0.038, 0.38, 3.6]}, "third": {"300 K": [0.0073, 0.072, 0.68, 5.1], "600 K": [0.0041, 0.041, 0.4, 3.6], "900 K": [0.0029, 0.029, 0.29, 2.8]}}, "fermi_level_below_the_valence_band_top_eV": {"300 K": [-0.12, -0.06, 0.0, 0.08], "600 K": [-0.34, -0.22, -0.1, 0.03], "900 K": [-0.59, -0.41, -0.23, -0.05]}, "conductivity_mass_in_electron_masses": {"300 K": [2.4, 2.5, 2.6, 3.8], "600 K": [4.9, 4.9, 5.0, 5.8], "900 K": [7.2, 7.3, 7.3, 7.8]}, "seebeck_mass_in_electron_masses": {"300 K": [3.4, 3.5, 3.7, 4.9], "600 K": [5.2, 5.2, 5.2, 5.5], "900 K": [5.9, 5.9, 6.0, 6.1]}, "highest_power_factor_over_relaxation_time_1e10_W_per_m_K2_s": {"300 K": 12, "600 K": 23, "900 K": 28}, "doping_at_that_power_factor_per_cm3": {"300 K": 8e+20, "600 K": 1e+21, "900 K": 1e+21}, "seebeck_coefficient_at_that_power_factor_microvolt_per_K": {"300 K": 140, "600 K": 217, "900 K": 277}, "gap_of_these_bands_eV": 4.89}, "structure": {"cell": {"a": 5.61, "b": 8.022, "c": 5.752, "beta": 89.91}, "sites": [["Sr", "1a", -0.0015, 0, -0.0039], ["Ca", "1a", 0.4754, 0, 0.5063], ["Ca", "1b", 0.4986, 0.5, 0.415], ["Ca", "1b", 0.9782, 0.5, 0.9064], ["Hf", "2c", 0.4884, 0.2531, 0.9591], ["Hf", "2c", 0.9896, 0.2522, 0.4565], ["O", "1a", 0.5664, 0, 0.9201], ["O", "1a", 0.8894, 0, 0.4405], ["O", "1b", 0.0891, 0.5, 0.4894], ["O", "1b", 0.3858, 0.5, 1.0015], ["O", "2c", 0.1965, 0.2093, 0.7491], ["O", "2c", 0.2914, 0.1982, 0.2582], ["O", "2c", 0.6947, 0.3063, 0.6648], ["O", "2c", 0.7904, 0.3024, 0.1591]], "relaxed_in": "r²SCAN", "starting_structure": "a calculated one from the Materials Project"}, "ground_state": {"method": "r²SCAN", "program": "dft", "energy_above_hull_meV_per_atom": 8, "magnetic_order": "none"}, "notes_on_the_results": {"notes": ["The bands have a gap of 4.89 eV, against a gap of 4.97 eV without spin–orbit coupling.", "Within 0.3 eV of their top, the valence bands have maxima at Γ (one valley), at Γ (one valley, 0.04 eV lower), at the zone-boundary point k = (0, 0.5, 0) (one valley, 0.13 eV lower), at the zone-boundary point k = (0.5, 0, 0.5) (one valley, 0.14 eV lower) and further off at other points. Here k is in the reciprocal axes of the conventional cell. Valleys with a barrier of under 15 meV between them count as one. Where two bands cross, the interpolation can make the crossing look like a valley.", "The sums count the calculated bands' states within 1.2 eV of the band edges, with BoltzTraP2's limit on the Fermi function's argument (fd._FD_XMAX) set to 60. For the second set, our script finds the mean squared velocity at each energy in bins of 0.005 meV, on up to eight randomly shifted k-meshes.", "BoltzTraP2 interpolated the bands from 679 k-points that symmetry leaves distinct, and misses further points near the edges by about 1 meV. The crystal's lattice planes lie up to 8.0 Å apart, so each k-point near a band edge was put on a line of 12 across the zone, at right angles to those planes. As a check, the sums were repeated with lines of half as many, and with a Fourier series that is smoother from one line to the next, each time with other random shifts. That changes the given tables of Seebeck coefficients and conductivities by 5% or less, with a coefficient's size taken as at least 86 μV/K and at most 500.", "The highest power factor is sought among the dopings of 10¹⁷ to 10²¹ per cm³ that give the coefficient the carriers' own sign, and leave the Fermi level within 0.5 eV of the gap. At 600 and 900 K it is still rising at one of those limits."]}, "run_times": {"this_property": ["r²SCAN+SOC single point with band energies, 3 runs (20 atoms, 36 k-points): from 73 s (bands at 38 k-points) to 3.5 min (bands at 124 k-points) on 16 vCPUs (Intel Xeon), summing to 6.7 min.", "r²SCAN+SOC single point with band energies, 3 runs (20 atoms, 36 k-points): from 3.4 min to 4.8 min (both of those: bands at 166 k-points) on 16 vCPUs (Intel Xeon), summing to 12 min.", "BoltzTraP2, band interpolation and Boltzmann transport, 3 runs (20 atoms, 44 bands): from 74 s (679 irreducible k-points) to 85 s (422 irreducible k-points) on 4 vCPUs (AMD EPYC), summing to 4.0 min.", "BoltzTraP2, band interpolation and search for valleys (20 atoms, 44 bands, 186 irreducible k-points): 4 s on 4 vCPUs (AMD EPYC).", "Together these used 5.2 vCPU-hours."]}}